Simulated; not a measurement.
{"formula": "Cu6Zn3As4S12", "space_group": "R3", "property": "point defect", "of": {"defect": "Cu vacancy", "site": ["Cu", "9b", 0.037, 0.592, 0]}, "method": {"name": "HSE06 supercell at one k-point, with the atoms held where r²SCAN left them after a search in PBEsol, and corrected for its size", "program": "VASP 6.6.1, with our DFT code for the band gap and the permittivities, and pydefect 0.10.1 for the correction", "known_error": "This sort of defect wasn't checked systematically, but donors' levels deeper than 0.1 eV were 0.3 eV from measured ones on average, and anion vacancies' 0.5 eV."}, "notes": ["A shallow level's depth isn't the hybrid's own, since the model takes its mass and permittivity from the study in r²SCAN.", "The remaining notes are on the crystal's structure and ground state.", "r²SCAN puts Cu's and Ag's filled d levels too high, so such a compound's gap is typically 0.6 to 1.1 eV too narrow, and can close."], "caution": "Some of these results are doubtful; see the notes after them.", "structure": {"cell": {"a": 13.43, "c": 9.141}, "sites": [["Cu", "9b", 0.037, 0.592, 0], ["Cu", "9b", 0.0526, 0.1674, 0.6776], ["Zn", "9b", 0.1067, 0.3584, 0.9963], ["As", "3a", 0, 0, 0.3121], ["As", "9b", 0.1629, 0.1168, 0.9969], ["S", "9b", 0.0311, 0.5977, 0.7501], ["S", "9b", 0.0453, 0.1694, 0.4274], ["S", "9b", 0.1052, 0.3551, 0.7393], ["S", "9b", 0.1921, 0.1317, 0.7541]], "relaxed_in": "r²SCAN", "starting_structure": "a calculated one from the Materials Cloud three-dimensional crystals database, as copied in the data set Massive Atomic Diversity"}, "values": {"host_band_gap_eV": 1.64, "stable_charges": [0, -1], "transition_levels": [{"charges": "0/-1", "above_valence_band_eV": 0.07, "below_conduction_band_eV": 1.57, "kind": "shallow acceptor"}]}, "ground_state": {"method": "r²SCAN", "program": "our DFT code", "energy_above_hull_meV_per_atom": 32, "magnetic_order": "none"}, "notes_on_the_results": {"notes": ["Charges from +1 to −1 were calculated, in a supercell of 50 atoms whose images lie 9.9 Å apart. There, at one mean-value k-point, away from Γ, VASP relaxed seven defect structures with PBEsol, and then, with r²SCAN, the best at each charge that the defect held. A relaxation stops, often at its first step in the second functional, once it is predicted to gain under 4 meV more in the first or 8 meV in the second, and that gain is counted. One that runs out of steps may have up to 50 meV left. The size correction (after Kumagai and Oba) uses a static permittivity of 12.1 to 12.3 by axis. Of two sites it is on the one that is lowest at a charge of −1, by 0.05 eV in PBEsol. Its other charges were started only there, and on another site its levels may differ.", "VASP then ran HSE06 on two of the defect's structures and on the perfect cell, with the atoms held. Those are the states that were stable in r²SCAN or might become so, and the hybrid hasn't tested any other charge. The valence-band top is the perfect cell's highest level, moved by r²SCAN's step from its k-point to the true top, and the gap of 1.6 eV is HSE06's by our DFT code.", "As the Fermi level rises through the gap, the defect's charge goes from 0 to −1. (0/−1) is shallow: no deeper state of its hole was found, and a hydrogen-like model with a calculated band mass of 0.76 free-electron masses binds it by roughly 0.069 eV. No positive state was found to be stable in the gap.", "Counting from the valence-band top, the study from r²SCAN's energies, in the same gap, has (0/−1) shallow, about 0.069 eV from the valence-band top by a hydrogen-like model.", "At a charge of −1, its 4 nearest S (at first 2.29 Å away) move about 0.05 Å inwards.", "In HSE06 some of the charge is in a band at a charge of 0, so that state is left out.", "These further numbers aren't settled. A state at a charge of 0 isn't counted, since some of the charge is in a band. If it is counted, then by HSE06's own states, at 0 and −1, (0/−1) lies 0.07 eV above the valence-band top. The energy of so spread a hole depends on the cell. At its one k-point, the perfect crystal's highest filled level lies 0.25 eV below the valence-band top, and the hole gains up to 0.14 eV by exchange with itself."]}, "run_times": {"this_property": ["Our DFT code, r²SCAN single point (25 atoms, 3×3×3 k-mesh): 21 s on 4 vCPUs (AMD EPYC).", "Our DFT code, HSE06 single point with band energies (25 atoms, 28 k-points, bands at 2 k-points): 4.5 min on 16 vCPUs (AMD EPYC).", "Our DFT code, r²SCAN single point with band energies (25 atoms, 54 k-points, bands at 4 k-points): 17 s on 16 vCPUs (AMD EPYC).", "Our DFT code, r²SCAN DFPT Γ-point phonons, permittivity and Born charges with their ground state (25 atoms, 4×4×4 k-mesh, further k-points of its own for the field's response): 6.5 min on 16 vCPUs (AMD EPYC).", "pydefect, finite-size charge corrections, 7 runs: 2 to 3 s each on 4 vCPUs (AMD EPYC), summing to 15 s.", "Its runs, timed or not, include those on the perfect crystal, and the semilocal search for the defect's structures."]}}